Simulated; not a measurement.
{"formula": "RuHBrCl6", "space_group": "C2", "property": "electric field gradients and quadrupole couplings", "method": {"name": "r²SCAN+rVV10", "program": "dft", "known_error": "In our tests on 74 crystals, none a known magnet or with a U, 83 quadrupole couplings lay typically 10% from the measured ones, but small ones can be far off, and in four salts with nearly degenerate d orbitals Fe's Mössbauer splittings were mostly 1.6 to 3 times too large."}, "notes": ["The gradients are for atoms at rest. Vzz is the tensor's principal value of largest size. A coupling is the size of eQVzz/h, for the isotope's tabulated quadrupole moment Q (Stone, IAEA, INDC(NDS)-0833, 2021). A site's number counts its element's sites in the structure's order.", "Our tests had no ²H.", "The remaining notes are on the crystal's structure and ground state.", "Without a U, the gap in r²SCAN+rVV10 of a compound with moments on an open d shell can be several times too narrow.", "r²SCAN+rVV10 can choose the wrong magnetic order, or give one to a crystal that really has none."], "caution": "Some of these results are doubtful; see the notes after them.", "values": {"sites": {"Ru": {"Vzz_1e21_V_per_m2": 14.3, "asymmetry": 0.92, "isotope": "101Ru", "quadrupole_coupling_size_MHz": 159, "highest_NQR_line_MHz": 42.7}, "H": {"Vzz_1e21_V_per_m2": 0.61, "asymmetry": 0.3, "isotope": "2H", "quadrupole_coupling_size_MHz": 0.042, "highest_NQR_line_MHz": 0.035}, "Br": {"Vzz_1e21_V_per_m2": 124, "asymmetry": 0.0, "isotope": "79Br", "quadrupole_coupling_size_MHz": 926, "highest_NQR_line_MHz": 463}, "Cl1": {"Vzz_1e21_V_per_m2": 19.8, "asymmetry": 0.32, "Vzz_axis": "towards a neighbouring Ru", "isotope": "35Cl", "quadrupole_coupling_size_MHz": 39.1, "highest_NQR_line_MHz": 19.9}, "Cl2": {"Vzz_1e21_V_per_m2": -20.2, "asymmetry": 0.99, "isotope": "35Cl", "quadrupole_coupling_size_MHz": 39.9, "highest_NQR_line_MHz": 23.0}, "Cl3": {"Vzz_1e21_V_per_m2": -17.7, "asymmetry": 0.57, "isotope": "35Cl", "quadrupole_coupling_size_MHz": 35.0, "highest_NQR_line_MHz": 18.4}}}, "structure": {"cell": {"a": 6.05, "b": 10.534, "c": 7.187, "beta": 91.69}, "sites": [["Ru", "2a", 0, 0, 0], ["H", "2a", 0, 0.4937, 0], ["Br", "2b", 0, 0.8404, 0.5], ["Cl", "4c", 0.1313, 0.1452, 0.8012], ["Cl", "4c", 0.1403, 0.8322, 0.8146], ["Cl", "4c", 0.16, 0.4923, 0.8322]], "relaxed_in": "r²SCAN+rVV10", "starting_structure": "a calculated one from the Alexandria database"}, "ground_state": {"method": "r²SCAN+rVV10", "program": "dft", "energy_above_hull_meV_per_atom": 43, "magnetic_order": "antiferromagnetic"}, "notes_on_the_results": {"notes": ["By Löwdin's projections, Cl1's p orbital along the axis of Vzz holds 1.55 electrons, and the two across it 1.88 each on average; Cl2's p orbital along the axis of Vzz holds 1.94 electrons, and the two across it 1.62 each on average; Cl3's p orbital along the axis of Vzz holds 1.94 electrons, and the two across it 1.64 each on average. These counts move charge from anions to cations, so they compare only between sites with like neighbours, and to about 0.03 electron. In our tests such counts followed large changes of a gradient, but not always those of about 10%.", "The gradients are those of the magnetic state, whose order, uneven filling of the orbitals or slight distortion can give a site a gradient or an asymmetry that the structure's symmetry forbids. Where it makes a site's atoms differ, the largest is given. Vzz runs from +19.0 to +19.8 at Cl1, from ±19.5 to 20.2 at Cl2 and from −17.7 to +15.0 at Cl3. An NQR line leaves out the hyperfine field of that order, which would split it.", "Where the asymmetry is near 1, Vzz's sign and axis say little.", "The remaining notes are on the crystal's structure and ground state.", "In its magnetic order, a distortion strains the crystal by up to 0.3% and shifts atoms by up to 0.08 Å, which is averaged out in the structure that is given.", "The ground state leaves out spin–orbit coupling, which is strong on Ru, and can change or remove the moments, and with them the order and any gap."]}, "run_times": {"this_property": ["r²SCAN+rVV10 single point with electric field gradients (18 atoms, 90 k-points, spin-polarised): 76 s on 16 vCPUs (Intel Xeon).", "r²SCAN+rVV10 single point (18 atoms, 90 k-points, spin-polarised): 70 s on 16 vCPUs (Intel Xeon).", "Together these used 39 vCPU-minutes."]}}